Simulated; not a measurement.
{"formula": "Nd5Bi3", "space_group": "P6_3/mcm", "property": "relaxed structure and formation energy", "method": {"name": "r²SCAN+rVV10", "program": "our DFT code", "known_error": "On compounds with a large volume per atom in our tests, it missed measured formation enthalpies by 0.06 eV per atom and volumes by 1.7% on average. Its competing phases and elements may have used one too. Put on one zero, their energies agreed within 0.13 meV per atom in nine of ten, but about one magnetic run in fifty ended in another state."}, "notes": ["A learned potential took the relaxation's first steps, and DFT finished it. No distortion of lower symmetry was looked for, except any that an order of spins or orbitals brings, so the crystal may be unstable against one.", "The values with spin–orbit coupling rest on a further run, with no atom moved. All the others leave it out. In our tests on four compounds of Pb, formation energies lay 0.12 eV per atom below measured enthalpies on average without the coupling, and 0.03 below with it. The coupling's change in the states at the Fermi level is from a coarse mesh of k-points, which in our tests left it up to 0.06 per eV per atom off.", "The hull is built from a list of measured and predicted phases of these elements, in the same method. Most of those were relaxed by a learned potential and then loosely by DFT, which in a few left the potential's cell as it was.", "The states at the Fermi level are averaged over about 0.1 eV.", "A label such as Nd1 counts that element's sites, in the structure's order.", "The formation energy is relative to double hcp Nd and rhombohedral Bi.", "Nd is calculated as trivalent, with its 4f electrons held in the core, so their moment and levels are left out. Its PAW file is pslibrary's, regenerated with an added f projector that was set by agreement with VASP.", "Holding 4f in the core leaves false steps in formation energy from one lanthanide to the next. The energy above the hull mostly cancels these steps. A frozen 4f shell overstates the lanthanides' contraction. In our r²SCAN tests against measured cells, insulators' volumes were typically 2% too large with Pr or Nd and 1 to 2% too small with Dy to Tm, against 0.5% too large with Y, La or Lu.", "Its values with spin–orbit coupling are our DFT code's without it, plus the changes that VASP finds in r²SCAN, since our DFT code can't add it with our PAW files that hold 4f electrons in the core."], "caution": "Some of these results are doubtful; see the notes after them.", "structure": {"cell": {"a": 9.449, "c": 6.536}, "sites": [["Nd", "4d", "1/3", "2/3", 0], ["Nd", "6g", 0.2488, 0, 0.25], ["Bi", "6g", 0.6141, 0, 0.25]], "relaxed_in": "r²SCAN+rVV10", "before_relaxation": {"source": "a calculated one from the Materials Project", "space_group": "P6_3/mcm", "cell": {"a": 9.542, "c": 6.582}, "sites": [["Nd", "4d", "1/3", "2/3", 0], ["Nd", "6g", 0.2484, 0, 0.25], ["Bi", "6g", 0.613, 0, 0.25]]}}, "values": {"formation_energy_eV_per_atom": -0.973, "energy_above_hull_meV_per_atom": 0, "band_gap_eV": 0.0, "states_at_fermi_level_per_eV_per_atom": 0.81, "unenhanced_sommerfeld_coefficient_mJ_per_K2_per_mol_of_atoms": 1.91, "density_g_per_cm3": 8.86, "volume_Å3_per_atom": 31.59, "magnetic_order_without_4f_moments": "none", "formation_energy_with_spin_orbit_eV_per_atom": -0.945, "band_gap_with_spin_orbit_eV": 0.0, "states_at_fermi_level_with_spin_orbit_per_eV_per_atom": 0.81, "dimensions_of_bonding": 3, "is_polar": false, "nearest_neighbours_Å": {"Nd–Bi": 3.2, "Nd–Nd": 3.27}, "neighbours": {"Nd1": "8 Nd (2 at 3.27 and 6 at 3.97 Å) and 6 Bi at 3.36 Å", "Nd2": "5 Bi (2 at 3.20, 1 at 3.45 and 2 at 3.52 Å) and 10 Nd (4 at 3.97, 4 at 4.03 and 2 at 4.07 Å)", "Bi": "9 Nd at 3.20 to 3.52 Å"}, "shortest_distances_of_other_pairs_Å": {"Bi–Bi": 3.92}, "lowest_mixture_of_other_formulas": [{"formula": "Nd2Bi", "space_group": "I4/mmm", "share_of_atoms": 0.75, "formation_energy_eV_per_atom": -0.861, "structure_is_from": "the Materials Project"}, {"formula": "NdBi", "space_group": "Fm-3m", "share_of_atoms": 0.25, "formation_energy_eV_per_atom": -1.213, "structure_is_from": "the Materials Project"}], "energy_above_that_mixture_meV_per_atom": -24}, "notes_on_the_results": {"notes": ["Learned potentials relaxed some other structures of this formula and put them higher, and DFT didn't calculate them, so one may still be lower. The nearest is in space group Pnma, and is estimated to lie about 20 meV per atom higher.", "The relaxed crystal is itself among the listed phases, one from the Materials Project, and the Materials Project or the COD lists a sample in its space group.", "Weak moments appear on a coarse mesh of k-points, but not on the finest."]}, "run_times": {"relaxation_and_ground_state": ["Our DFT code, r²SCAN+rVV10 single point (16 atoms, 36 k-points, spin-polarised): 49 s on 4 vCPUs (AMD EPYC).", "Our DFT code, r²SCAN+rVV10 single point, 13 runs: from 9 s (16 atoms, 150 k-points, light settings) to 2.0 min (32 atoms, 75 k-points, spin-polarised, light settings) on 16 vCPUs (AMD EPYC), summing to 8.3 min.", "Our DFT code, r²SCAN+rVV10 relaxation, 3 runs (16 atoms, 96 k-points): from 14 s (3 steps) to 37 s (spin-polarised, 5 steps) on 16 vCPUs (AMD EPYC), summing to 88 s.", "Our DFT code, r²SCAN+rVV10 single point with band energies (16 atoms, 150 k-points, bands at 68 k-points): 18 s on 16 vCPUs (AMD EPYC)."]}}